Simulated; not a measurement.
{"formula": "La4P3Se", "space_group": "Cmmm", "property": "optical response and colour of a metal", "method": {"name": "r²SCAN+rVV10", "program": "dft", "known_error": "In our tests on 21 metals, its reflectance near 633 nm missed the measured one by 4 percentage points in the median, but by 19 to 28 in copper, TiN and AuAl₂, and in an earlier test by 38 in VN."}, "notes": ["The spectrum is that of independent particles, without local fields or spin–orbit coupling. The free electrons' damping isn't calculated, but taken as 0.1 eV. The transitions between bands are smeared by 0.1 eV, and their lifetimes, which would smooth peaks and dips, are left out.", "A reflectance is a flat surface's at normal incidence, and the colour is that of its mirror reflection in daylight. They and ε are means over polarisations. The film is free-standing and has that mean ε, and the sunlight is AM1.5G. The sphere is far smaller than the wavelength, and a value for a range is a mean over photon energy.", "r²SCAN+rVV10 misplaces the f levels of La, so the transitions from or to them are unreliable.", "The lowest plasmon is taken as the first energy at which ε₁ rises through zero with an ε₂ under 2, or under 5 if that zero is sharp. The strongest peak of energy loss can lie far higher."], "structure": {"cell": {"a": 8.572, "b": 12.107, "c": 4.274}, "sites": [["La", "4g", 0.2591, 0, 0], ["La", "4j", 0, 0.2541, 0.5], ["P", "2c", 0.5, 0, 0.5], ["P", "4e", 0.25, 0.25, 0], ["Se", "2d", 0, 0, 0.5]], "relaxed_in": "r²SCAN+rVV10", "starting_structure": "a calculated one from the Alexandria database"}, "values": {"unscreened_plasma_energy_of_free_electrons_eV": 3.38, "polarisation_of_plasmon_and_onset": "none, as they are those of the mean ε", "lowest_plasmon_eV": 1.08, "interband_onset_eV": null, "width_of_clear_window_above_plasmon_eV": 0.38, "reflectance_percent": {"450 nm": 29, "550 nm": 30, "633 nm": 29, "650 nm": 29}, "permittivity_at_633_nm": {"ε1": 8.9, "ε2": 5.0}, "interband_ε2": {"0.5 eV": 1.6, "0.75 eV": 0.36, "1 eV": 0.19, "1.25 eV": 0.34, "1.5 eV": 1.3, "2 eV": 5.2, "3 eV": 6.3, "5 eV": 7.5}, "colour_CIELAB": {"L*": 61, "a*": -1, "b*": 0, "C*": 1}, "sunlight_absorbed_by_an_opaque_piece_percent": 67, "daylight_through_a_10_nm_film_percent": 52, "width_of_hyperbolic_range_eV": 0.0, "absorption_of_a_small_sphere_in_water_um2_per_um3": {"400 to 700 nm": 9.6, "700 to 1350 nm": 9.2}, "mean_interband_ε2_from_800_to_2500_nm": 0.54}, "ground_state": {"method": "r²SCAN+rVV10", "program": "dft", "energy_above_hull_meV_per_atom": 0, "magnetic_order": "none"}, "notes_on_the_results": {"notes": ["The free electrons' plasma energy is 3.38 eV (3.4 along a, 3.3 along b and 3.4 along c). With the transitions between bands, the lowest plasmon lies at 1.08 eV, where the mean ε₁ rises through zero and ε₂, with the free electrons' part, is 1.1. By axis, the lowest plasmons are: 1.07 eV along a, 1.09 eV along b and 1.08 eV along c.", "Up to 8 eV, the mean ε₂ of the transitions between bands has local peaks of 10 at 4.3 eV and 9.2 at 6.4 eV. It is already over 1 at 0.3 eV, the lowest energy that is looked at, so no onset is given. But it falls under 1 higher up. Counting only energies below 5 eV, it stays there longest from 0.56 eV, and that stretch ends at 1.45 eV. It stays under 1 from the plasmon up to 1.45 eV, which is a clear window of 0.38 eV.", "Between 0.5 and 5 eV, a small sphere of it in water absorbs with its most prominent peak at 0.94 eV, where its cross-section for each volume is 63 μm² per μm³ and ε is −3.5 + 1.5i for the polarisation that absorbs most. The sphere's plasmon needs ε₁ near −3.5 and a small ε₂.", "From 6.39 eV to 6.67 eV, ε₁ is negative for one polarisation and positive for another. But to count as hyperbolic it has to be larger in size than ε₂ in both, and no such range is 0.05 eV wide. Within that stretch it comes nearest at 6.44 eV, where ε is 0.36 + 8.4i along a, −0.76 + 9.5i along b and 0.65 + 8.9i along c."]}, "run_times": {"this_property": ["r²SCAN+rVV10 single point with independent-particle optics (8 atoms, 250 k-points, 148 bands, k·p interpolation between the k-points): 2.1 min on 4 vCPUs (AMD EPYC)."]}}